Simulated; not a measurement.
{"formula": "C13H9ClN2O2S", "space_group": "P-1", "property": "spin–orbit splittings at the band edges", "method": {"name": "r²SCAN with spin–orbit coupling", "program": "dft", "known_error": "In our tests on 11 semiconductors with no atom heavier than tellurium, r²SCAN's split-off energies were typically 5% under the measured ones (in Carrier and Wei, arXiv:cond-mat/0403409), while its gaps are usually too narrow, and its spin splittings have had only one test against measurement (Sakano et al., arXiv:1205.3005)."}, "notes": ["The bands, and so the gap, were made self-consistent with spin–orbit coupling, with no atom moved.", "The crystal has an inversion, which with time reversal keeps every level twofold, so no band's spins are split.", "Coordinates of k are in the reciprocal axes of the conventional cell.", "The remaining notes are on the crystal's structure and ground state.", "In a crystal of molecules, the gap in r²SCAN+rVV10 was typically 35 to 45% narrower than by G₀W₀ in our tests."], "structure": {"cell": {"a": 7.173, "b": 7.594, "c": 11.052, "alpha": 95.17, "beta": 99.03, "gamma": 96.93}, "sites": [["C", "2i", -0.0015, 0.371, 0.1503], ["C", "2i", 0.0417, 0.2133, 0.9581], ["C", "2i", 0.0725, 0.7419, 0.9566], ["C", "2i", 0.1914, 0.4427, 0.1729], ["C", "2i", 0.2324, 0.2863, 0.9824], ["C", "2i", 0.2562, 0.1312, 0.3894], ["C", "2i", 0.3091, 0.4006, 0.0883], ["C", "2i", 0.3362, 0.2172, 0.5045], ["C", "2i", 0.349, 0.7421, 0.5469], ["C", "2i", 0.3789, 0.1099, 0.3046], ["C", "2i", 0.4273, 0.8275, 0.6639], ["C", "2i", 0.4323, 0.6282, 0.3347], ["C", "2i", 0.4705, 0.7192, 0.4623], ["H", "2i", 0.0157, 0.8747, 0.1253], ["H", "2i", 0.094, 0.5952, 0.785], ["H", "2i", 0.1055, 0.0816, 0.3659], ["H", "2i", 0.1517, 0.5721, 0.336], ["H", "2i", 0.1981, 0.6935, 0.5245], ["H", "2i", 0.323, 0.2541, 0.9162], ["H", "2i", 0.3232, 0.0452, 0.2123], ["H", "2i", 0.3358, 0.8465, 0.7316], ["H", "2i", 0.4579, 0.4548, 0.1055], ["O", "2i", 0.0923, 0.3953, 0.6043], ["O", "2i", 0.1554, 0.115, 0.685], ["N", "2i", 0.2553, 0.5527, 0.2848], ["N", "2i", 0.4197, 0.3752, 0.722], ["S", "2i", 0.2279, 0.2714, 0.6329], ["Cl", "2i", 0.3127, 0.8287, 0.9852]], "relaxed_in": "r²SCAN+rVV10", "starting_structure": "a measured one from the Crystallography Open Database"}, "values": {"r²SCAN_gap_without_the_coupling_eV": 2.6, "r²SCAN_gap_with_the_coupling_eV": 2.6, "valence_top_at": "zone-boundary point k = (0, 0.5, 0)", "conduction_bottom_at": "near k = (0.25, 0, −0.17)", "valence_spin_splitting_meV": 0, "valence_spin_splitting_coefficient_α_eV_Å": 0, "conduction_spin_splitting_meV": 0, "conduction_spin_splitting_coefficient_α_eV_Å": 0}, "ground_state": {"method": "r²SCAN+rVV10", "program": "dft", "energy_above_hull_meV_per_atom": 291, "magnetic_order": "none"}, "notes_on_the_results": {"notes": ["Without the coupling, neither edge is a threefold level that lies clear of the other bands, so no split-off energy is given.", "The remaining notes are on the crystal's structure and ground state.", "Its volume ends 6% smaller than in the measured structure from which it began. The calculation leaves out thermal and zero-point expansion."]}, "run_times": {"this_property": ["r²SCAN single point, 2 runs (56 atoms): 10 s (18 k-points) and 39 s (72 k-points) on 16 vCPUs (Intel Xeon).", "r²SCAN single point with band energies, 2 runs (56 atoms, 18 k-points): 24 s (bands at 52 k-points) and 30 s (bands at 54 k-points) on 16 vCPUs (Intel Xeon).", "r²SCAN+SOC single point with band energies (56 atoms, 18 k-points, with a search for the band edges over many further k-points): 46 s on 16 vCPUs (Intel Xeon).", "Together these used 40 vCPU-minutes."]}}